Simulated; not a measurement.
{"material": "amorphous Si₁₂Te₈₀Se₈", "nominal_atomic_percent": {"Se": 8.0, "Si": 12.0, "Te": 80.0}, "how_its_cells_were_made": "A learned potential (a NEP) cooled 6 melts of about 100 atoms (starting temperature 1200 K) at 0.7 K/ps, under 0.3 GPa, and another, PET-MAD, annealed them. VASP, in r²SCAN+rVV10 without spin, then relaxed each glass's atoms and volume at 0 K. The melts were cooled under a load, which was chosen to bring six trial glasses near their measured densities. So fast a quench leaves more disorder than a real glass has, and the composition may really crystallise or unmix.", "cell": "Number 6 of 6. One cell's values scatter about the glass's.", "atoms_in_the_cell": {"Se": 8, "Si": 12, "Te": 80}, "structure": {"method": "A learned potential's quench, last relaxed in r²SCAN+rVV10 by our DFT code.", "cubic_cell_side_angstrom": 15.337, "positions_angstrom": {"Se": [[9.87, 11.41, 4.2], [2.4, 4.17, 3.1], [7.27, 4.79, 1.27], [2.27, 9.43, 0.16], [5.84, 2.4, 5.37], [3.67, 6.18, 0.5], [2.4, 2.93, 14.78], [4.68, 14.55, 3.89]], "Si": [[3.37, 0.44, 2.46], [11.22, 12.33, 5.8], [7.17, 1.04, 6.67], [8.77, 3.23, 2.03], [2.68, 7.54, 14.26], [0.3, 2.0, 14.91], [3.21, 12.81, 3.42], [2.0, 4.66, 0.91], [7.16, 4.28, 5.35], [1.72, 1.97, 3.24], [8.21, 6.84, 1.8], [10.7, 14.62, 6.14]], "Te": [[9.41, 15.11, 14.36], [15.21, 7.4, 3.33], [13.81, 9.72, 8.76], [11.02, 3.07, 0.91], [7.57, 0.98, 1.78], [14.34, 9.86, 14.93], [8.84, 11.94, 13.16], [13.25, 2.05, 8.9], [2.45, 1.09, 11.56], [9.43, 3.77, 4.37], [2.04, 13.85, 1.4], [15.06, 5.62, 0.45], [4.88, 14.22, 14.94], [3.64, 4.98, 10.02], [4.51, 5.95, 7.09], [8.94, 2.4, 7.95], [14.24, 6.09, 9.92], [12.75, 6.13, 4.07], [1.8, 12.36, 5.43], [1.76, 6.11, 6.61], [6.53, 8.26, 0.56], [8.82, 9.89, 11.33], [14.08, 10.39, 2.32], [1.35, 7.51, 10.3], [11.15, 8.52, 4.11], [10.12, 14.06, 11.83], [1.12, 8.57, 5.48], [10.47, 2.55, 12.06], [12.98, 1.16, 12.3], [13.6, 11.86, 5.42], [6.15, 2.62, 13.29], [5.85, 11.17, 5.12], [5.64, 6.04, 4.32], [11.27, 8.62, 12.16], [1.46, 1.64, 5.69], [5.4, 15.0, 7.87], [0.08, 13.99, 9.22], [2.56, 11.1, 13.54], [8.32, 7.54, 4.26], [4.3, 10.6, 2.88], [3.65, 13.98, 11.49], [12.37, 0.65, 4.8], [7.75, 5.1, 7.62], [11.08, 4.53, 10.14], [5.68, 8.87, 8.7], [13.28, 13.14, 2.23], [11.59, 8.46, 7.22], [4.0, 10.21, 7.0], [2.51, 12.86, 9.13], [10.04, 11.01, 7.65], [8.33, 14.64, 5.23], [8.47, 10.2, 0.84], [10.66, 15.25, 8.56], [7.3, 12.85, 8.0], [12.14, 11.87, 9.63], [7.21, 2.6, 10.72], [13.87, 3.43, 13.83], [5.01, 1.87, 1.06], [14.22, 12.74, 11.46], [13.46, 6.14, 7.0], [5.52, 5.83, 11.9], [6.81, 15.23, 13.14], [4.73, 2.33, 9.45], [14.89, 1.6, 1.96], [10.5, 7.22, 0.77], [12.64, 3.02, 6.3], [10.36, 5.02, 14.34], [0.17, 3.6, 9.63], [10.08, 12.95, 2.07], [0.69, 6.49, 13.12], [9.54, 6.47, 11.39], [6.17, 11.3, 10.08], [12.66, 13.58, 14.88], [4.24, 8.29, 12.39], [11.84, 10.84, 14.27], [0.09, 10.08, 11.15], [0.44, 15.32, 13.38], [5.25, 11.61, 13.9], [15.3, 14.55, 5.43], [7.27, 12.4, 2.02]]}}, "density": {"method": "The volume that VASP's r²SCAN+rVV10 gave after the learned potential's quench.", "known_error": "It was about 4% under the measured density in 32 chalcogenide glasses and films.", "g_per_cm3": 5.14}, "thermal_conductivity": {"method": "Calculated by the harmonic theory of Allen and Feldman, in r²SCAN+rVV10 without spin, by our plane-wave PAW DFT code. That relaxed the cell's atoms again at its volume, to 0.003 eV/Å, and found its force constants by perturbation theory, at 300 eV and Γ. They were interpolated to 4×4×4 wavevectors, with the long-ranged forces of the Born charges. A mode's diffusivity sums its couplings to the others by the heat flux, and we gave that sum's delta function a Gaussian's standard deviation of 0.28 meV, which is four spacings of the lower half of the modes. The modes have Bose–Einstein statistics, and the structure is frozen at every temperature. Anharmonicity, the long free paths of sound waves, any electrons' heat and a film's interfaces are left out.", "known_error": "It usually reads low, and it failed its check on changes. For about 35 chalcogenide glasses and films at room temperature, it gave a median of about 0.75 of the measured value, and 0.6 to 1.15 for eight in ten. Most bulk selenides read about 0.7, as did Ge₂Sb₂Te₅, the best-measured film, while one laboratory's films and two Te-rich glasses mostly read high. It followed the changes among bulk Ge–Ga–Se glasses, but among like tellurides it did worse than assuming none. Other temperatures are unchecked, and many such glasses soften or crystallise below 600 K.", "at_300_k_w_per_m_k": 0.127, "along_x_y_and_z_at_300_k_w_per_m_k": [0.127, 0.133, 0.12], "by_temperature_w_per_m_k": {"100 K": 0.12, "150 K": 0.124, "200 K": 0.126, "250 K": 0.126, "300 K": 0.127, "400 K": 0.127, "500 K": 0.128, "600 K": 0.128}}, "dielectric_response": {"method": "Perturbation theory in r²SCAN+rVV10 by our DFT code, on one shifted k-point, with the ions' part from the harmonic modes at Γ. One soft mode can dominate that part in a cell.", "known_error": "These weren't checked against measurements, and defect levels in a quenched cell's gap can inflate them. In 99 chalcogenide cells the electronic constant was a median 6% above that of a method in VASP, and the static one 9%. In this cell, the program warned that the k-points may be too few for this response.", "electronic_dielectric_constant": 14.7, "static_dielectric_constant": 93.9, "mean_born_charges_e": {"Se": -1.71, "Si": 2.05, "Te": -0.14}}, "run_times": ["r²SCAN+rVV10 relaxation, perturbation theory with a field and Allen–Feldman sums in our DFT code (100 atoms): 3,434 s on 16 vCPUs (AMD EPYC)."]}